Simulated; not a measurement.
{"formula": "K2U3O8(IO3)4", "space_group": "P-1", "property": "Bader charges", "method": {"name": "r²SCAN, with Bader's analysis of the density", "program": "our DFT code", "known_error": "In our tests on over 100 crystals, our DFT code's and VASP's mean charges of an element differed by 0.01 e in the median, and by about 0.3 e at most, in perchlorates, where our DFT code's match a calculation with all the electrons."}, "notes": ["Sites are numbered by element in the order of the structure's list, and are given only where an element's atoms differ by 0.05 e or more.", "A Bader charge is not an oxidation state: in a salt it's usually smaller, and in an alloy it also counts how the atoms share the space.", "Our own script averages the atoms' charges, and gives any maximum of the density on a bond between two like atoms of a non-metal or metalloid to those atoms.", "The values leave out spin–orbit coupling.", "The remaining notes are on the crystal's structure and ground state.", "Where empty 5f levels set the gap, that in r²SCAN can be far narrower than a hybrid functional's, and we haven't tested it against measurement.", "With spin–orbit coupling a gap in r²SCAN is usually too narrow, so it needn't be nearer the real one than the gap without."], "structure": {"cell": {"a": 7.058, "b": 7.879, "c": 9.078, "alpha": 92.89, "beta": 105.37, "gamma": 91.31}, "sites": [["K", "2i", 0.25, 0.603, 0.8376], ["U", "1a", 0, 0, 0], ["U", "2i", 0.4503, 0.0843, 0.8074], ["I", "2i", 0.123, 0.797, 0.3786], ["I", "2i", 0.2923, 0.3471, 0.4357], ["O", "2i", 0.0432, 0.2832, 0.4405], ["O", "2i", 0.0472, 0.2149, 0.0816], ["O", "2i", 0.0855, 0.5919, 0.2798], ["O", "2i", 0.1077, 0.1052, 0.7099], ["O", "2i", 0.2267, 0.9044, 0.2361], ["O", "2i", 0.3088, 0.9858, 0.9856], ["O", "2i", 0.347, 0.5283, 0.5719], ["O", "2i", 0.4269, 0.1878, 0.558], ["O", "2i", 0.4282, 0.8692, 0.7246], ["O", "2i", 0.4697, 0.302, 0.8857]], "relaxed_in": "r²SCAN", "starting_structure": "a measured one from the Crystallography Open Database"}, "values": {"mean_charges_e": {"K": 0.9, "U": 3.06, "I": 2.73, "O": -1.09}, "charges_of_unlike_sites_e": {"O1": -1.13, "O2": -0.96, "O3": -1.1, "O4": -1.17, "O5": -1.2, "O6": -1.16, "O7": -1.12, "O8": -1.16, "O9": -0.96, "O10": -0.98}, "mean_basin_volumes_Å3": {"K": 19.7, "U": 14.5, "I": 17.1, "O": 15.9}}, "ground_state": {"method": "r²SCAN", "program": "our DFT code", "energy_above_hull_meV_per_atom": 0, "magnetic_order": "none"}, "notes_on_the_results": {"notes": ["The basins leave out 3% of the cell, where the density is under 0.001 electrons per bohr³."]}, "run_times": {"this_property": ["Our DFT code, r²SCAN single point with Bader charges (29 atoms, 90 k-points): 74 s on 16 vCPUs (AMD EPYC)."]}}